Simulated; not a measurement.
{"material": "amorphous B₀.₈Y₀.₂O₁.₅ on GaN", "family": "amorphous insulators on GaN and silicon carbide", "design": {"channel": "GaN", "host": "B", "guest": "Y", "share": 0.2, "nitrogen": 0}, "what": "one periodic stack of amorphous B₀.₈Y₀.₂O₁.₅ and GaN(0001), with two interfaces", "formula": "Ga120Y10B40H18N120O84", "method": "Quenched from the melt with the learned potential PET-MAD, and partly relaxed in r²SCAN with the channel's inner planes held. The barriers use this stack's line-up, HSE06 edges for the channel, and dielectric-dependent PBE0 edges for the vibrating glass. The channel is two mirrored halves, whose backs are capped with hydrogen and face each other across a gap.", "check_against_measurements": {"summary": "Barriers for holes were compared with 18 photoemission values from three groups, mostly of simple oxides on GaN. A change of insulator within one group's values was 0.63 eV off, against 1.03 eV for predicting no change, but among the metal oxides alone it was hardly better than predicting no change. Barriers for electrons failed the same check (1.6 eV off, no better than no change), and oxynitrides, the interface's own dipole and the other properties are unchecked.", "properties": {"barrier for holes": {"bar": "missed, with an error in a change of 0.63 eV, where 0.5 was allowed and predicting no change gives 1.03", "least_change_taken_as_resolved": "0.65 eV"}}, "failed": {"barrier for electrons": "an error in a change of 1.63 eV, against a bar of 0.50 and 1.60 for predicting no change"}}, "known_limit": "Against 12 measured cases on GaN and SiC, ten of this method's conduction edges were within about 0.8 eV, as often high as low. MgO's was about 3 eV too low, and that of an oxide of Al and Ti 1.5 eV too high. So a change in the barrier for electrons between insulators was no better than predicting none.", "caveats": ["By our own rule, a cell is partly crystallised if its cations' strongest Bragg peak is over half a perfect crystal's. Glassy ones have 0.15 to 0.4 of it, and some lie between.", "The hybrid's gaps of these glasses can miss those of real films by about 2 eV either way. Silica's is 9.9 eV against a measured 8.9 (Afanas'ev and Stesmans, 2000), and MgO's barriers on GaN are 2.3 eV for holes and 0.1 for electrons, against a measured 1.2 and 2.8 (Supardan and colleagues, 2019)."], "quench_ps": 13.8, "partly_crystallised": false, "strongest_bragg_peak_of_the_cations": 0.15, "barriers_ev": {"electrons": 4.213, "holes": 1.066}, "r2scan_gap_at_one_k_point_ev": 0.627, "largest_force_left_ev_angstrom": 0.127, "structure_from_learned_potential": {"lattice_angstrom": [[9.567, 5.524, 0.0], [-9.567, 5.524, 0.0], [0.0, 0.0, 46.9]], "sites_fractional": [["Ga", 0.9997, 0.4981, 0.5966], ["Ga", 0.1697, 0.831, 0.5974], ["Ga", 0.9956, 0.0005, 0.5979], ["Ga", 0.1646, 0.3324, 0.597], ["Ga", 0.3302, 0.6607, 0.5954], ["Ga", 0.328, 0.1637, 0.5983], ["Ga", 0.5019, 0.5025, 0.598], ["Ga", 0.6648, 0.8275, 0.5961], ["Ga", 0.4926, 0.9922, 0.5976], ["Ga", 0.6692, 0.3352, 0.5965], ["Ga", 0.8358, 0.6669, 0.5967], ["Ga", 0.8309, 0.1586, 0.5991], ["N", 0.1654, 0.6639, 0.5833], ["N", 0.3327, 0.0009, 0.5837], ["N", 0.1629, 0.1652, 0.5847], ["N", 0.3333, 0.4955, 0.5833], ["N", 0.4976, 0.8284, 0.5837], ["N", 0.4983, 0.3319, 0.5862], ["N", 0.6695, 0.664, 0.5834], ["N", 0.8294, 0.9949, 0.5835], ["N", 0.664, 0.1627, 0.5867], ["N", 0.8333, 0.4992, 0.5825], ["N", 0.0032, 0.8365, 0.5854], ["N", 0.994, 0.3276, 0.5847], ["Ga", 0.1663, 0.6665, 0.5421], ["Ga", 0.3333, 0.0002, 0.5426], ["Ga", 0.1662, 0.1664, 0.5429], ["Ga", 0.3335, 0.4992, 0.5422], ["Ga", 0.4998, 0.8328, 0.5422], ["Ga", 0.4995, 0.3333, 0.5433], ["Ga", 0.6672, 0.6661, 0.5422], ["Ga", 0.8331, 0.9995, 0.5423], ["Ga", 0.6667, 0.1659, 0.5434], ["Ga", 0.8336, 0.5003, 0.5418], ["Ga", 0.0007, 0.8341, 0.5431], ["Ga", 0.9989, 0.3324, 0.5428], ["N", 0.0, 0.5, 0.5292], ["N", 0.1667, 0.8333, 0.5292], ["N", 0.0, 0.0, 0.5292], ["N", 0.1667, 0.3333, 0.5292], ["N", 0.3333, 0.6667, 0.5292], ["N", 0.3333, 0.1667, 0.5292], ["N", 0.5, 0.5, 0.5292], ["N", 0.6667, 0.8333, 0.5292], ["N", 0.5, 0.0, 0.5292], ["N", 0.6667, 0.3333, 0.5292], ["N", 0.8333, 0.6667, 0.5292], ["N", 0.8333, 0.1667, 0.5292], ["Ga", 0.0, 0.5, 0.4875], ["Ga", 0.1667, 0.8333, 0.4875], ["Ga", 0.0, 0.0, 0.4875], ["Ga", 0.1667, 0.3333, 0.4875], ["Ga", 0.3333, 0.6667, 0.4875], ["Ga", 0.3333, 0.1667, 0.4875], ["Ga", 0.5, 0.5, 0.4875], ["Ga", 0.6667, 0.8333, 0.4875], ["Ga", 0.5, 0.0, 0.4875], ["Ga", 0.6667, 0.3333, 0.4875], ["Ga", 0.8333, 0.6667, 0.4875], ["Ga", 0.8333, 0.1667, 0.4875], ["N", 0.1667, 0.6667, 0.4738], ["N", 0.3333, 1.0, 0.4738], ["N", 0.1667, 0.1667, 0.4738], ["N", 0.3333, 0.5, 0.4738], ["N", 0.5, 0.8333, 0.4738], ["N", 0.5, 0.3333, 0.4738], ["N", 0.6667, 0.6667, 0.4738], ["N", 0.8333, 1.0, 0.4738], ["N", 0.6667, 0.1667, 0.4738], ["N", 0.8333, 0.5, 0.4738], ["N", 0.0, 0.8333, 0.4738], ["N", 1.0, 0.3333, 0.4738], ["Ga", 0.1667, 0.6667, 0.4321], ["Ga", 0.3333, 1.0, 0.4321], ["Ga", 0.1667, 0.1667, 0.4321], ["Ga", 0.3333, 0.5, 0.4321], ["Ga", 0.5, 0.8333, 0.4321], ["Ga", 0.5, 0.3333, 0.4321], ["Ga", 0.6667, 0.6667, 0.4321], ["Ga", 0.8333, 1.0, 0.4321], ["Ga", 0.6667, 0.1667, 0.4321], ["Ga", 0.8333, 0.5, 0.4321], ["Ga", 0.0, 0.8333, 0.4321], ["Ga", 1.0, 0.3333, 0.4321], ["N", 0.0, 0.5, 0.4185], ["N", 0.1667, 0.8333, 0.4185], ["N", 0.0, 0.0, 0.4185], ["N", 0.1667, 0.3333, 0.4185], ["N", 0.3333, 0.6667, 0.4185], ["N", 0.3333, 0.1667, 0.4185], ["N", 0.5, 0.5, 0.4185], ["N", 0.6667, 0.8333, 0.4185], ["N", 0.5, 0.0, 0.4185], ["N", 0.6667, 0.3333, 0.4185], ["N", 0.8333, 0.6667, 0.4185], ["N", 0.8333, 0.1667, 0.4185], ["Ga", 0.0, 0.5, 0.3767], ["Ga", 0.1667, 0.8333, 0.3767], ["Ga", 0.0, 0.0, 0.3767], ["Ga", 0.1667, 0.3333, 0.3767], ["Ga", 0.3333, 0.6667, 0.3767], ["Ga", 0.3333, 0.1667, 0.3767], ["Ga", 0.5, 0.5, 0.3767], ["Ga", 0.6667, 0.8333, 0.3767], ["Ga", 0.5, 0.0, 0.3767], ["Ga", 0.6667, 0.3333, 0.3767], ["Ga", 0.8333, 0.6667, 0.3767], ["Ga", 0.8333, 0.1667, 0.3767], ["N", 0.1667, 0.6667, 0.3631], ["N", 0.3333, 1.0, 0.3631], ["N", 0.1667, 0.1667, 0.3631], ["N", 0.3333, 0.5, 0.3631], ["N", 0.5, 0.8333, 0.3631], ["N", 0.5, 0.3333, 0.3631], ["N", 0.6667, 0.6667, 0.3631], ["N", 0.8333, 1.0, 0.3631], ["N", 0.6667, 0.1667, 0.3631], ["N", 0.8333, 0.5, 0.3631], ["N", 0.0, 0.8333, 0.3631], ["N", 1.0, 0.3333, 0.3631], ["H", 0.3333, 1.0, 0.3413], ["H", 0.1667, 0.1667, 0.3413], ["H", 0.3333, 0.5, 0.3413], ["H", 0.5, 0.8333, 0.3413], ["H", 0.6667, 0.6667, 0.3413], ["H", 0.6667, 0.1667, 0.3413], ["H", 0.8333, 0.5, 0.3413], ["H", 0.0, 0.8333, 0.3413], ["H", 1.0, 0.3333, 0.3413], ["Ga", 0.0037, 0.5048, 0.9996], ["Ga", 0.1763, 0.8397, 0.0007], ["Ga", 0.002, 0.995, 0.9972], ["Ga", 0.1695, 0.3298, 0.0002], ["Ga", 0.3407, 0.6741, 0.9992], ["Ga", 0.3342, 0.1641, 0.0024], ["Ga", 0.5071, 0.4959, 0.9979], ["Ga", 0.6731, 0.8374, 0.999], ["Ga", 0.5046, 0.9991, 0.0034], ["Ga", 0.667, 0.331, 0.0026], ["Ga", 0.8439, 0.6705, 0.9996], ["Ga", 0.8414, 0.1728, 0.9964], ["N", 0.1714, 0.6692, 0.0131], ["N", 0.3399, 0.0011, 0.0161], ["N", 0.1648, 0.1612, 0.0139], ["N", 0.3401, 0.5023, 0.0109], ["N", 0.507, 0.8327, 0.0151], ["N", 0.5002, 0.3323, 0.015], ["N", 0.6732, 0.667, 0.0113], ["N", 0.8411, 0.006, 0.0118], ["N", 0.6744, 0.1675, 0.0137], ["N", 0.835, 0.5014, 0.0135], ["N", 0.0056, 0.8333, 0.014], ["N", 0.0044, 0.3383, 0.0127], ["Ga", 0.1675, 0.6672, 0.055], ["Ga", 0.3339, 0.9999, 0.0565], ["Ga", 0.1654, 0.165, 0.0552], ["Ga", 0.3346, 0.5005, 0.0542], ["Ga", 0.501, 0.8327, 0.0559], ["Ga", 0.4997, 0.3335, 0.0559], ["Ga", 0.6674, 0.6668, 0.0543], ["Ga", 0.835, 0.0017, 0.054], ["Ga", 0.6686, 0.1666, 0.0554], ["Ga", 0.8341, 0.501, 0.0554], ["Ga", 0.0008, 0.834, 0.0553], ["Ga", 0.9998, 0.3334, 0.0546], ["N", 0.0, 0.5, 0.069], ["N", 0.1667, 0.8333, 0.069], ["N", 0.0, 0.0, 0.069], ["N", 0.1667, 0.3333, 0.069], ["N", 0.3333, 0.6667, 0.069], ["N", 0.3333, 0.1667, 0.069], ["N", 0.5, 0.5, 0.069], ["N", 0.6667, 0.8333, 0.069], ["N", 0.5, 0.0, 0.069], ["N", 0.6667, 0.3333, 0.069], ["N", 0.8333, 0.6667, 0.069], ["N", 0.8333, 0.1667, 0.069], ["Ga", 0.0, 0.5, 0.1108], ["Ga", 0.1667, 0.8333, 0.1108], ["Ga", 0.0, 0.0, 0.1108], ["Ga", 0.1667, 0.3333, 0.1108], ["Ga", 0.3333, 0.6667, 0.1108], ["Ga", 0.3333, 0.1667, 0.1108], ["Ga", 0.5, 0.5, 0.1108], ["Ga", 0.6667, 0.8333, 0.1108], ["Ga", 0.5, 0.0, 0.1108], ["Ga", 0.6667, 0.3333, 0.1108], ["Ga", 0.8333, 0.6667, 0.1108], ["Ga", 0.8333, 0.1667, 0.1108], ["N", 0.1667, 0.6667, 0.1244], ["N", 0.3333, 1.0, 0.1244], ["N", 0.1667, 0.1667, 0.1244], ["N", 0.3333, 0.5, 0.1244], ["N", 0.5, 0.8333, 0.1244], ["N", 0.5, 0.3333, 0.1244], ["N", 0.6667, 0.6667, 0.1244], ["N", 0.8333, 1.0, 0.1244], ["N", 0.6667, 0.1667, 0.1244], ["N", 0.8333, 0.5, 0.1244], ["N", 0.0, 0.8333, 0.1244], ["N", 1.0, 0.3333, 0.1244], ["Ga", 0.1667, 0.6667, 0.1661], ["Ga", 0.3333, 1.0, 0.1661], ["Ga", 0.1667, 0.1667, 0.1661], ["Ga", 0.3333, 0.5, 0.1661], ["Ga", 0.5, 0.8333, 0.1661], ["Ga", 0.5, 0.3333, 0.1661], ["Ga", 0.6667, 0.6667, 0.1661], ["Ga", 0.8333, 1.0, 0.1661], ["Ga", 0.6667, 0.1667, 0.1661], ["Ga", 0.8333, 0.5, 0.1661], ["Ga", 0.0, 0.8333, 0.1661], ["Ga", 1.0, 0.3333, 0.1661], ["N", 0.0, 0.5, 0.1798], ["N", 0.1667, 0.8333, 0.1798], ["N", 0.0, 0.0, 0.1798], ["N", 0.1667, 0.3333, 0.1798], ["N", 0.3333, 0.6667, 0.1798], ["N", 0.3333, 0.1667, 0.1798], ["N", 0.5, 0.5, 0.1798], ["N", 0.6667, 0.8333, 0.1798], ["N", 0.5, 0.0, 0.1798], ["N", 0.6667, 0.3333, 0.1798], ["N", 0.8333, 0.6667, 0.1798], ["N", 0.8333, 0.1667, 0.1798], ["Ga", 0.0, 0.5, 0.2215], ["Ga", 0.1667, 0.8333, 0.2215], ["Ga", 0.0, 0.0, 0.2215], ["Ga", 0.1667, 0.3333, 0.2215], ["Ga", 0.3333, 0.6667, 0.2215], ["Ga", 0.3333, 0.1667, 0.2215], ["Ga", 0.5, 0.5, 0.2215], ["Ga", 0.6667, 0.8333, 0.2215], ["Ga", 0.5, 0.0, 0.2215], ["Ga", 0.6667, 0.3333, 0.2215], ["Ga", 0.8333, 0.6667, 0.2215], ["Ga", 0.8333, 0.1667, 0.2215], ["N", 0.1667, 0.6667, 0.2352], ["N", 0.3333, 1.0, 0.2352], ["N", 0.1667, 0.1667, 0.2352], ["N", 0.3333, 0.5, 0.2352], ["N", 0.5, 0.8333, 0.2352], ["N", 0.5, 0.3333, 0.2352], ["N", 0.6667, 0.6667, 0.2352], ["N", 0.8333, 1.0, 0.2352], ["N", 0.6667, 0.1667, 0.2352], ["N", 0.8333, 0.5, 0.2352], ["N", 0.0, 0.8333, 0.2352], ["N", 1.0, 0.3333, 0.2352], ["H", 0.3333, 1.0, 0.2569], ["H", 0.1667, 0.1667, 0.2569], ["H", 0.3333, 0.5, 0.2569], ["H", 0.5, 0.8333, 0.2569], ["H", 0.6667, 0.6667, 0.2569], ["H", 0.6667, 0.1667, 0.2569], ["H", 0.8333, 0.5, 0.2569], ["H", 0.0, 0.8333, 0.2569], ["H", 1.0, 0.3333, 0.2569], ["B", 0.6483, 0.8996, 0.8502], ["O", 0.4537, 0.9388, 0.6353], ["O", 0.6487, 0.3216, 0.9634], ["O", 0.0873, 0.4515, 0.8573], ["B", 0.8623, 0.0554, 0.7074], ["B", 0.2898, 0.0154, 0.9524], ["B", 0.7656, 0.2621, 0.8157], ["O", 0.5219, 0.215, 0.6518], ["O", 0.4483, 0.5199, 0.8336], ["B", 0.2717, 0.7351, 0.7969], ["O", 0.6402, 0.7972, 0.6351], ["O", 0.1894, 0.0658, 0.7474], ["O", 0.6826, 0.4589, 0.7316], ["O", 0.4767, 0.6873, 0.6702], ["O", 0.7824, 0.9688, 0.7803], ["Y", 0.5977, 0.6891, 0.7981], ["O", 0.1782, 0.4419, 0.7602], ["B", 0.9528, 0.419, 0.8529], ["B", 0.607, 0.4872, 0.7522], ["B", 0.7495, 0.6615, 0.8623], ["O", 0.5296, 0.4592, 0.9594], ["O", 0.3808, 0.5823, 0.7861], ["O", 0.3229, 0.7789, 0.6716], ["O", 0.8991, 0.3497, 0.8272], ["O", 0.9065, 0.6884, 0.957], ["O", 0.0333, 0.3355, 0.9246], ["O", 0.8845, 0.5295, 0.9181], ["O", 0.3556, 0.0266, 0.9258], ["O", 0.2292, 0.5164, 0.6758], ["B", 0.6141, 0.8014, 0.9358], ["O", 0.5989, 0.9883, 0.8552], ["O", 0.9664, 0.9997, 0.638], ["O", 0.2901, 0.607, 0.6341], ["O", 0.6139, 0.6035, 0.8699], ["Y", 0.1989, 0.5548, 0.8965], ["O", 0.8654, 0.6514, 0.6357], ["O", 0.3305, 0.9991, 0.6705], ["O", 0.8297, 0.9904, 0.6785], ["O", 0.6808, 0.8581, 0.961], ["O", 0.8773, 0.4547, 0.8704], ["B", 0.3047, 0.0961, 0.7646], ["O", 0.7467, 0.1357, 0.8037], ["O", 0.6966, 0.3891, 0.6846], ["O", 0.9803, 0.1981, 0.7911], ["O", 0.4302, 0.1344, 0.7524], ["B", 0.4815, 0.7619, 0.7373], ["O", 0.416, 0.0241, 0.8362], ["O", 0.9912, 0.5257, 0.9608], ["O", 0.5001, 0.9818, 0.964], ["O", 0.5574, 0.7612, 0.8427], ["B", 0.1247, 0.8289, 0.9011], ["O", 0.0318, 0.8455, 0.9177], ["O", 0.3939, 0.5906, 0.8778], ["O", 0.1667, 0.6255, 0.8057], ["B", 0.3117, 0.5517, 0.7617], ["O", 0.9783, 0.9346, 0.9595], ["O", 0.9752, 0.5083, 0.6355], ["O", 0.2188, 0.9521, 0.8834], ["O", 0.8021, 0.2147, 0.9086], ["O", 0.4737, 0.0556, 0.8851], ["B", 0.3995, 0.3383, 0.7244], ["O", 0.7907, 0.9565, 0.8485], ["Y", 0.1326, 0.398, 0.8086], ["Y", 0.2385, 0.0938, 0.8375], ["O", 0.0207, 0.5214, 0.7138], ["B", 0.8468, 0.1053, 0.7924], ["B", 0.5451, 0.6689, 0.6467], ["B", 0.929, 0.5788, 0.9449], ["O", 0.3634, 0.6322, 0.7362], ["B", 0.5852, 0.011, 0.7244], ["O", 0.3784, 0.3085, 0.8626], ["O", 0.3729, 0.844, 0.7862], ["O", 0.2893, 0.1317, 0.637], ["B", 0.6184, 0.3857, 0.7079], ["Y", 0.48, 0.4884, 0.9094], ["O", 0.591, 0.7958, 0.7551], ["B", 0.8669, 0.5297, 0.6383], ["Y", 0.1197, 0.3896, 0.717], ["O", 0.6214, 0.0916, 0.7014], ["O", 0.4767, 0.3219, 0.7034], ["O", 0.9529, 0.1907, 0.7088], ["Y", 0.0809, 0.9086, 0.6671], ["O", 0.3337, 0.1417, 0.9639], ["O", 0.3633, 0.725, 0.9612], ["O", 0.6167, 0.7002, 0.9217], ["B", 0.6423, 0.3298, 0.6594], ["B", 0.1826, 0.1205, 0.7223], ["O", 0.2559, 0.2726, 0.7201], ["O", 0.6593, 0.2824, 0.8128], ["B", 0.8898, 0.2477, 0.9306], ["B", 0.3446, 0.0119, 0.8972], ["B", 0.5745, 0.3719, 0.9487], ["O", 0.7992, 0.7497, 0.8387], ["O", 0.6642, 0.572, 0.7737], ["B", 0.4599, 0.853, 0.9513], ["O", 0.8361, 0.6385, 0.8792], ["B", 0.2122, 0.4739, 0.6476], ["B", 0.3811, 0.1204, 0.6548], ["O", 0.8131, 0.1015, 0.6373], ["O", 0.7834, 0.9599, 0.7272], ["B", 0.9798, 0.8314, 0.9451], ["O", 0.6413, 0.0368, 0.7514], ["O", 0.8296, 0.1981, 0.9574], ["O", 0.0003, 0.7198, 0.6932], ["O", 0.1926, 0.8313, 0.6361], ["B", 0.3635, 0.3763, 0.8402], ["O", 0.4945, 0.8637, 0.718], ["O", 0.1475, 0.7222, 0.8989], ["O", 0.5569, 0.3368, 0.9206], ["B", 0.8764, 0.8988, 0.843], ["B", 0.7092, 0.9473, 0.7541], ["B", 0.3343, 0.662, 0.6658], ["O", 0.0127, 0.9733, 0.8403], ["B", 0.867, 0.5419, 0.8895], ["B", 0.4977, 0.6208, 0.8571], ["O", 0.4621, 0.4269, 0.7463], ["B", 0.1507, 0.351, 0.9393], ["O", 0.2554, 0.2994, 0.8214], ["O", 0.1525, 0.3491, 0.6358], ["Y", 0.5103, 0.0823, 0.7905], ["B", 0.0093, 0.6212, 0.7046], ["Y", 0.6114, 0.1519, 0.9294], ["O", 0.1377, 0.2795, 0.9631], ["Y", 0.5886, 0.9318, 0.6716], ["B", 0.4928, 0.0182, 0.8572], ["O", 0.5103, 0.5423, 0.6363], ["O", 0.2031, 0.8853, 0.9624], ["O", 0.1147, 0.0486, 0.6992], ["O", 0.7278, 0.3986, 0.6358], ["O", 0.5302, 0.8624, 0.926], ["O", 0.2922, 0.0778, 0.7934], ["B", 0.8773, 0.0385, 0.651], ["O", 0.2716, 0.443, 0.9259], ["B", 0.3213, 0.8807, 0.6522]]}, "structure_after_r2scan": {"lattice_angstrom": [[9.567, 5.524, 0.0], [-9.567, 5.524, 0.0], [0.0, 0.0, 46.9]], "sites_fractional": [["Ga", 0.9989, 0.499, 0.5972], ["Ga", 0.1688, 0.8323, 0.5983], ["Ga", 0.9945, 0.0015, 0.5986], ["Ga", 0.1645, 0.3339, 0.5979], ["Ga", 0.3296, 0.6619, 0.5958], ["Ga", 0.3265, 0.1641, 0.5989], ["Ga", 0.5016, 0.5046, 0.5989], ["Ga", 0.6644, 0.8291, 0.5968], ["Ga", 0.4918, 0.9935, 0.5982], ["Ga", 0.6682, 0.3357, 0.5971], ["Ga", 0.8348, 0.6677, 0.5973], ["Ga", 0.8301, 0.16, 0.5995], ["N", 0.1647, 0.665, 0.5837], ["N", 0.3318, 0.0017, 0.584], ["N", 0.1621, 0.1664, 0.5851], ["N", 0.3331, 0.4968, 0.5836], ["N", 0.4971, 0.8297, 0.584], ["N", 0.4976, 0.3332, 0.5867], ["N", 0.6689, 0.6655, 0.5838], ["N", 0.8288, 0.9962, 0.5837], ["N", 0.6635, 0.1639, 0.5867], ["N", 0.8324, 0.4997, 0.5828], ["N", 0.0024, 0.8374, 0.5857], ["N", 0.9941, 0.3289, 0.5851], ["Ga", 0.1662, 0.6667, 0.5424], ["Ga", 0.3332, 0.0004, 0.5428], ["Ga", 0.166, 0.1666, 0.5431], ["Ga", 0.3335, 0.4992, 0.5425], ["Ga", 0.4997, 0.833, 0.5425], ["Ga", 0.4993, 0.3335, 0.5436], ["Ga", 0.6671, 0.6663, 0.5425], ["Ga", 0.833, 0.9996, 0.5426], ["Ga", 0.6665, 0.166, 0.5436], ["Ga", 0.8336, 0.5004, 0.5421], ["Ga", 0.0006, 0.8343, 0.5433], ["Ga", 0.999, 0.3326, 0.5431], ["N", 0.0, 0.5, 0.5292], ["N", 0.1667, 0.8333, 0.5292], ["N", 0.0, 0.0, 0.5292], ["N", 0.1667, 0.3333, 0.5292], ["N", 0.3333, 0.6667, 0.5292], ["N", 0.3333, 0.1667, 0.5292], ["N", 0.5, 0.5, 0.5292], ["N", 0.6667, 0.8333, 0.5292], ["N", 0.5, 0.0, 0.5292], ["N", 0.6667, 0.3333, 0.5292], ["N", 0.8333, 0.6667, 0.5292], ["N", 0.8333, 0.1667, 0.5292], ["Ga", 0.0, 0.5, 0.4875], ["Ga", 0.1667, 0.8333, 0.4875], ["Ga", 0.0, 0.0, 0.4875], ["Ga", 0.1667, 0.3333, 0.4875], ["Ga", 0.3333, 0.6667, 0.4875], ["Ga", 0.3333, 0.1667, 0.4875], ["Ga", 0.5, 0.5, 0.4875], ["Ga", 0.6667, 0.8333, 0.4875], ["Ga", 0.5, 0.0, 0.4875], ["Ga", 0.6667, 0.3333, 0.4875], ["Ga", 0.8333, 0.6667, 0.4875], ["Ga", 0.8333, 0.1667, 0.4875], ["N", 0.1667, 0.6667, 0.4738], ["N", 0.3333, 1.0, 0.4738], ["N", 0.1667, 0.1667, 0.4738], ["N", 0.3333, 0.5, 0.4738], ["N", 0.5, 0.8333, 0.4738], ["N", 0.5, 0.3333, 0.4738], ["N", 0.6667, 0.6667, 0.4738], ["N", 0.8333, 1.0, 0.4738], ["N", 0.6667, 0.1667, 0.4738], ["N", 0.8333, 0.5, 0.4738], ["N", 0.0, 0.8333, 0.4738], ["N", 1.0, 0.3333, 0.4738], ["Ga", 0.1667, 0.6667, 0.4321], ["Ga", 0.3333, 1.0, 0.4321], ["Ga", 0.1667, 0.1667, 0.4321], ["Ga", 0.3333, 0.5, 0.4321], ["Ga", 0.5, 0.8333, 0.4321], ["Ga", 0.5, 0.3333, 0.4321], ["Ga", 0.6667, 0.6667, 0.4321], ["Ga", 0.8333, 1.0, 0.4321], ["Ga", 0.6667, 0.1667, 0.4321], ["Ga", 0.8333, 0.5, 0.4321], ["Ga", 0.0, 0.8333, 0.4321], ["Ga", 1.0, 0.3333, 0.4321], ["N", 0.0, 0.5, 0.4185], ["N", 0.1667, 0.8333, 0.4185], ["N", 0.0, 0.0, 0.4185], ["N", 0.1667, 0.3333, 0.4185], ["N", 0.3333, 0.6667, 0.4185], ["N", 0.3333, 0.1667, 0.4185], ["N", 0.5, 0.5, 0.4185], ["N", 0.6667, 0.8333, 0.4185], ["N", 0.5, 0.0, 0.4185], ["N", 0.6667, 0.3333, 0.4185], ["N", 0.8333, 0.6667, 0.4185], ["N", 0.8333, 0.1667, 0.4185], ["Ga", 0.0, 0.5, 0.3767], ["Ga", 0.1667, 0.8333, 0.3767], ["Ga", 0.0, 0.0, 0.3767], ["Ga", 0.1667, 0.3333, 0.3767], ["Ga", 0.3333, 0.6667, 0.3767], ["Ga", 0.3333, 0.1667, 0.3767], ["Ga", 0.5, 0.5, 0.3767], ["Ga", 0.6667, 0.8333, 0.3767], ["Ga", 0.5, 0.0, 0.3767], ["Ga", 0.6667, 0.3333, 0.3767], ["Ga", 0.8333, 0.6667, 0.3767], ["Ga", 0.8333, 0.1667, 0.3767], ["N", 0.1667, 0.6667, 0.3631], ["N", 0.3333, 1.0, 0.3631], ["N", 0.1667, 0.1667, 0.3631], ["N", 0.3333, 0.5, 0.3631], ["N", 0.5, 0.8333, 0.3631], ["N", 0.5, 0.3333, 0.3631], ["N", 0.6667, 0.6667, 0.3631], ["N", 0.8333, 1.0, 0.3631], ["N", 0.6667, 0.1667, 0.3631], ["N", 0.8333, 0.5, 0.3631], ["N", 0.0, 0.8333, 0.3631], ["N", 1.0, 0.3333, 0.3631], ["H", 0.3333, 1.0, 0.3413], ["H", 0.1667, 0.1667, 0.3413], ["H", 0.3333, 0.5, 0.3413], ["H", 0.5, 0.8333, 0.3413], ["H", 0.6667, 0.6667, 0.3413], ["H", 0.6667, 0.1667, 0.3413], ["H", 0.8333, 0.5, 0.3413], ["H", 0.0, 0.8333, 0.3413], ["H", 1.0, 0.3333, 0.3413], ["Ga", 0.9986, 0.5056, 0.9981], ["Ga", 0.1727, 0.84, 0.0013], ["Ga", 0.0003, 0.9978, 0.9983], ["Ga", 0.1673, 0.3315, 0.0002], ["Ga", 0.3381, 0.6743, 0.9996], ["Ga", 0.3323, 0.1644, 0.0028], ["Ga", 0.5039, 0.4957, 0.9981], ["Ga", 0.6712, 0.838, 0.9998], ["Ga", 0.5023, 0.999, 0.0037], ["Ga", 0.6644, 0.3318, 0.0025], ["Ga", 0.8418, 0.6732, 0.0001], ["Ga", 0.8385, 0.1726, 0.9968], ["N", 0.1671, 0.6681, 0.0128], ["N", 0.3377, 0.001, 0.0164], ["N", 0.164, 0.1639, 0.0141], ["N", 0.3381, 0.503, 0.0113], ["N", 0.5047, 0.833, 0.0155], ["N", 0.4982, 0.3324, 0.0153], ["N", 0.6703, 0.667, 0.0117], ["N", 0.8388, 0.0071, 0.0125], ["N", 0.672, 0.1682, 0.0138], ["N", 0.8326, 0.5026, 0.0134], ["N", 0.0035, 0.8353, 0.0147], ["N", 0.002, 0.3404, 0.0123], ["Ga", 0.1665, 0.6666, 0.0547], ["Ga", 0.3336, 0.9999, 0.0566], ["Ga", 0.1653, 0.1655, 0.0553], ["Ga", 0.3344, 0.5006, 0.0541], ["Ga", 0.5006, 0.8327, 0.056], ["Ga", 0.4995, 0.3335, 0.0559], ["Ga", 0.6671, 0.6666, 0.0544], ["Ga", 0.8347, 0.002, 0.0543], ["Ga", 0.6683, 0.1668, 0.0553], ["Ga", 0.834, 0.5011, 0.0551], ["Ga", 0.0005, 0.8341, 0.0555], ["Ga", 0.9995, 0.3342, 0.0543], ["N", 0.0, 0.5, 0.069], ["N", 0.1667, 0.8333, 0.069], ["N", 0.0, 0.0, 0.069], ["N", 0.1667, 0.3333, 0.069], ["N", 0.3333, 0.6667, 0.069], ["N", 0.3333, 0.1667, 0.069], ["N", 0.5, 0.5, 0.069], ["N", 0.6667, 0.8333, 0.069], ["N", 0.5, 0.0, 0.069], ["N", 0.6667, 0.3333, 0.069], ["N", 0.8333, 0.6667, 0.069], ["N", 0.8333, 0.1667, 0.069], ["Ga", 0.0, 0.5, 0.1108], ["Ga", 0.1667, 0.8333, 0.1108], ["Ga", 0.0, 0.0, 0.1108], ["Ga", 0.1667, 0.3333, 0.1108], ["Ga", 0.3333, 0.6667, 0.1108], ["Ga", 0.3333, 0.1667, 0.1108], ["Ga", 0.5, 0.5, 0.1108], ["Ga", 0.6667, 0.8333, 0.1108], ["Ga", 0.5, 0.0, 0.1108], ["Ga", 0.6667, 0.3333, 0.1108], ["Ga", 0.8333, 0.6667, 0.1108], ["Ga", 0.8333, 0.1667, 0.1108], ["N", 0.1667, 0.6667, 0.1244], ["N", 0.3333, 1.0, 0.1244], ["N", 0.1667, 0.1667, 0.1244], ["N", 0.3333, 0.5, 0.1244], ["N", 0.5, 0.8333, 0.1244], ["N", 0.5, 0.3333, 0.1244], ["N", 0.6667, 0.6667, 0.1244], ["N", 0.8333, 1.0, 0.1244], ["N", 0.6667, 0.1667, 0.1244], ["N", 0.8333, 0.5, 0.1244], ["N", 0.0, 0.8333, 0.1244], ["N", 1.0, 0.3333, 0.1244], ["Ga", 0.1667, 0.6667, 0.1661], ["Ga", 0.3333, 1.0, 0.1661], ["Ga", 0.1667, 0.1667, 0.1661], ["Ga", 0.3333, 0.5, 0.1661], ["Ga", 0.5, 0.8333, 0.1661], ["Ga", 0.5, 0.3333, 0.1661], ["Ga", 0.6667, 0.6667, 0.1661], ["Ga", 0.8333, 1.0, 0.1661], ["Ga", 0.6667, 0.1667, 0.1661], ["Ga", 0.8333, 0.5, 0.1661], ["Ga", 0.0, 0.8333, 0.1661], ["Ga", 1.0, 0.3333, 0.1661], ["N", 0.0, 0.5, 0.1798], ["N", 0.1667, 0.8333, 0.1798], ["N", 0.0, 0.0, 0.1798], ["N", 0.1667, 0.3333, 0.1798], ["N", 0.3333, 0.6667, 0.1798], ["N", 0.3333, 0.1667, 0.1798], ["N", 0.5, 0.5, 0.1798], ["N", 0.6667, 0.8333, 0.1798], ["N", 0.5, 0.0, 0.1798], ["N", 0.6667, 0.3333, 0.1798], ["N", 0.8333, 0.6667, 0.1798], ["N", 0.8333, 0.1667, 0.1798], ["Ga", 0.0, 0.5, 0.2215], ["Ga", 0.1667, 0.8333, 0.2215], ["Ga", 0.0, 0.0, 0.2215], ["Ga", 0.1667, 0.3333, 0.2215], ["Ga", 0.3333, 0.6667, 0.2215], ["Ga", 0.3333, 0.1667, 0.2215], ["Ga", 0.5, 0.5, 0.2215], ["Ga", 0.6667, 0.8333, 0.2215], ["Ga", 0.5, 0.0, 0.2215], ["Ga", 0.6667, 0.3333, 0.2215], ["Ga", 0.8333, 0.6667, 0.2215], ["Ga", 0.8333, 0.1667, 0.2215], ["N", 0.1667, 0.6667, 0.2352], ["N", 0.3333, 1.0, 0.2352], ["N", 0.1667, 0.1667, 0.2352], ["N", 0.3333, 0.5, 0.2352], ["N", 0.5, 0.8333, 0.2352], ["N", 0.5, 0.3333, 0.2352], ["N", 0.6667, 0.6667, 0.2352], ["N", 0.8333, 1.0, 0.2352], ["N", 0.6667, 0.1667, 0.2352], ["N", 0.8333, 0.5, 0.2352], ["N", 0.0, 0.8333, 0.2352], ["N", 1.0, 0.3333, 0.2352], ["H", 0.3333, 1.0, 0.2569], ["H", 0.1667, 0.1667, 0.2569], ["H", 0.3333, 0.5, 0.2569], ["H", 0.5, 0.8333, 0.2569], ["H", 0.6667, 0.6667, 0.2569], ["H", 0.6667, 0.1667, 0.2569], ["H", 0.8333, 0.5, 0.2569], ["H", 0.0, 0.8333, 0.2569], ["H", 1.0, 0.3333, 0.2569], ["B", 0.6494, 0.9282, 0.85], ["O", 0.4539, 0.9457, 0.6362], ["O", 0.6405, 0.3203, 0.9636], ["O", 0.1019, 0.4619, 0.8557], ["B", 0.8602, 0.0667, 0.7079], ["B", 0.2833, 0.0116, 0.953], ["B", 0.768, 0.2992, 0.8169], ["O", 0.5169, 0.2225, 0.6532], ["O", 0.4522, 0.5477, 0.8356], ["B", 0.2816, 0.7678, 0.8], ["O", 0.6423, 0.8033, 0.6359], ["O", 0.177, 0.0797, 0.7495], ["O", 0.6718, 0.4829, 0.731], ["O", 0.4785, 0.6948, 0.6711], ["O", 0.7827, 0.0046, 0.781], ["Y", 0.5934, 0.7094, 0.7999], ["O", 0.1766, 0.467, 0.7598], ["B", 0.9694, 0.4406, 0.8543], ["B", 0.5939, 0.5087, 0.7515], ["B", 0.7493, 0.6767, 0.8614], ["O", 0.5167, 0.4527, 0.96], ["O", 0.3759, 0.602, 0.7868], ["O", 0.3224, 0.7835, 0.6722], ["O", 0.9, 0.3851, 0.8292], ["O", 0.9037, 0.7006, 0.9588], ["O", 0.0261, 0.3369, 0.9252], ["O", 0.8537, 0.5548, 0.9184], ["O", 0.3471, 0.0185, 0.9265], ["O", 0.2313, 0.5225, 0.6764], ["B", 0.6112, 0.8016, 0.9374], ["O", 0.6004, 0.0189, 0.8525], ["O", 0.9643, 0.003, 0.6386], ["O", 0.2933, 0.6123, 0.6347], ["O", 0.6202, 0.6331, 0.872], ["Y", 0.1932, 0.5632, 0.897], ["O", 0.8597, 0.6497, 0.6361], ["O", 0.3297, 0.0035, 0.6714], ["O", 0.8301, 0.9987, 0.6793], ["O", 0.6786, 0.8651, 0.9622], ["O", 0.9229, 0.4763, 0.8783], ["B", 0.2943, 0.1185, 0.7668], ["O", 0.7506, 0.177, 0.803], ["O", 0.6884, 0.4063, 0.6848], ["O", 0.9838, 0.2283, 0.7932], ["O", 0.4232, 0.1705, 0.7549], ["B", 0.4815, 0.7887, 0.7388], ["O", 0.4185, 0.0646, 0.8377], ["O", 0.9722, 0.5256, 0.9592], ["O", 0.4933, 0.9799, 0.9646], ["O", 0.5567, 0.7881, 0.8445], ["B", 0.1163, 0.8369, 0.9023], ["O", 0.0223, 0.8549, 0.9182], ["O", 0.3981, 0.617, 0.8801], ["O", 0.1762, 0.6572, 0.8083], ["B", 0.3105, 0.5758, 0.7619], ["O", 0.9788, 0.9467, 0.9606], ["O", 0.9735, 0.51, 0.636], ["O", 0.2123, 0.9581, 0.8843], ["O", 0.7934, 0.2169, 0.9095], ["O", 0.4673, 0.0569, 0.8862], ["B", 0.3893, 0.3523, 0.7244], ["O", 0.7913, 0.983, 0.849], ["Y", 0.1436, 0.4273, 0.8091], ["Y", 0.2349, 0.1179, 0.8395], ["O", 0.0046, 0.5226, 0.7128], ["B", 0.8484, 0.1413, 0.7928], ["B", 0.546, 0.6751, 0.6475], ["B", 0.9144, 0.5882, 0.9448], ["O", 0.3633, 0.6604, 0.7374], ["B", 0.5881, 0.0356, 0.7239], ["O", 0.3806, 0.3411, 0.8661], ["O", 0.3872, 0.8776, 0.7908], ["O", 0.2849, 0.132, 0.6376], ["B", 0.6086, 0.4054, 0.7077], ["Y", 0.4738, 0.4896, 0.9089], ["O", 0.5871, 0.825, 0.7577], ["B", 0.8637, 0.5296, 0.6386], ["Y", 0.1136, 0.4016, 0.7176], ["O", 0.6251, 0.1102, 0.6999], ["O", 0.4669, 0.3358, 0.7035], ["O", 0.9531, 0.2011, 0.7093], ["Y", 0.0814, 0.9184, 0.6682], ["O", 0.3305, 0.1384, 0.9645], ["O", 0.359, 0.7245, 0.9618], ["O", 0.6108, 0.6943, 0.9255], ["B", 0.6371, 0.3376, 0.6602], ["B", 0.1743, 0.1304, 0.7236], ["O", 0.2453, 0.282, 0.7209], ["O", 0.6586, 0.3158, 0.8156], ["B", 0.883, 0.2489, 0.9312], ["B", 0.3375, 0.0113, 0.8979], ["B", 0.562, 0.3667, 0.9488], ["O", 0.7976, 0.7737, 0.8389], ["O", 0.6485, 0.5875, 0.7741], ["B", 0.4553, 0.8522, 0.9517], ["O", 0.8314, 0.6262, 0.8713], ["B", 0.2156, 0.4792, 0.6483], ["B", 0.3782, 0.124, 0.6555], ["O", 0.8119, 0.1062, 0.6378], ["O", 0.7769, 0.9763, 0.728], ["B", 0.9747, 0.8414, 0.946], ["O", 0.6416, 0.0669, 0.7509], ["O", 0.824, 0.1981, 0.9581], ["O", 0.9938, 0.729, 0.6938], ["O", 0.1913, 0.8353, 0.6369], ["B", 0.3674, 0.4048, 0.8426], ["O", 0.4958, 0.8875, 0.7186], ["O", 0.1394, 0.7302, 0.9021], ["O", 0.5414, 0.329, 0.921], ["B", 0.8747, 0.9222, 0.8442], ["B", 0.7069, 0.976, 0.7553], ["B", 0.3359, 0.6679, 0.6664], ["O", 0.012, 0.9949, 0.8439], ["B", 0.8679, 0.5534, 0.8894], ["B", 0.5018, 0.6496, 0.8595], ["O", 0.4498, 0.4486, 0.7452], ["B", 0.1458, 0.3527, 0.9388], ["O", 0.2605, 0.3249, 0.8239], ["O", 0.1558, 0.3539, 0.6367], ["Y", 0.51, 0.1184, 0.7923], ["B", 0.9976, 0.6256, 0.704], ["Y", 0.603, 0.1507, 0.9302], ["O", 0.1389, 0.2857, 0.963], ["Y", 0.59, 0.9415, 0.6725], ["B", 0.493, 0.0441, 0.8572], ["O", 0.5107, 0.5478, 0.6372], ["O", 0.1935, 0.8831, 0.9632], ["O", 0.1118, 0.0547, 0.7004], ["O", 0.7261, 0.3973, 0.6365], ["O", 0.5279, 0.8623, 0.9267], ["O", 0.2814, 0.0951, 0.7954], ["B", 0.8757, 0.0428, 0.6515], ["O", 0.265, 0.4449, 0.9248], ["B", 0.3201, 0.885, 0.6529]]}, "definitions": "The barrier for holes is the channel's valence edge less the insulator's, and that for electrons is the insulator's conduction edge less the channel's. By our own rule, the glass's valence edge passes over one filled level for every 20 anions, which in oxides usually puts it 0.2 to 0.7 eV under the highest, and with nitrogen can put it further. Its conduction edge passes over up to as many empty levels that are spread over fewer than ten atoms.", "run_times": ["r²SCAN and HSE06 on the channel's crystal (4 atoms): 11 s on 16 vCPUs (Intel Xeon).", "melt, quench and vibrations of the glass with PET-MAD, 6 runs (125 atoms): 1,165 to 4,901 s each on 4 vCPUs (AMD EPYC, Intel Xeon).", "r²SCAN relaxation of the glass in the DFT code, 6 runs (125 atoms): 415 to 744 s each on 16 vCPUs (AMD EPYC, Intel Xeon).", "levels of the glass in the DFT code, once with HSE06 and twice with dielectric-dependent PBE0, 6 runs (125 atoms): 225 to 675 s each on 16 vCPUs (AMD EPYC, Intel Xeon).", "melt and quench of the insulator on the channel with PET-MAD, 10 runs (302 atoms): 1,506 to 2,390 s each on 16 vCPUs (AMD EPYC).", "r²SCAN relaxation of the stack in the DFT code, 10 runs (392 atoms): 441 to 1,393 s each on 16 vCPUs (AMD EPYC, Intel Xeon)."]}